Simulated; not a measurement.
{"formula": "LaCuSe2", "space_group": "P2_1/c", "property": "effective masses", "method": {"name": "r²SCAN without spin–orbit coupling or phonons, as the bare bands' conductivity masses, averaged over each edge's carriers at 300 K", "program": "The DFT code and BoltzTraP2 26.3.1", "known_error": "In our tests against HSE06 with spin–orbit coupling, r²SCAN's mean masses were 8% off for the electrons of 12 semiconductors and 13% off for the holes of nine, which were mostly too light."}, "notes": ["A carrier's mass is the harmonic mean over directions.", "The distance to the next band is the least at one k-point, among the states within 0.1 eV of the edge.", "The remaining notes are on the crystal's structure and ground state.", "r²SCAN puts Cu's and Ag's filled d levels too high, so such a compound's gap is typically 0.6 to 1.1 eV too narrow, and can close."], "structure": {"cell": {"a": 6.853, "b": 7.596, "c": 7.24, "beta": 97.26}, "sites": [["La", "4e", 0.191, 0.0503, 0.2999], ["Cu", "4e", 0.4314, 0.6571, 0.452], ["Se", "4e", 0.0901, 0.7249, 0.4985], ["Se", "4e", 0.4088, 0.1144, 0.7229]], "relaxed_in": "r²SCAN", "starting_structure": "a measured one from the Crystallography Open Database"}, "values": {"electron_mass_mₑ": 0.49, "electron_masses_by_direction_mₑ": {"at 26° from the normal to the ab plane": 0.35, "along b": 0.4, "at 26° from a": 1.5}, "electron_density_of_states_mass_mₑ": 0.53, "effective_density_of_conduction_states_at_300_K_per_cm3": 9.8e+18, "conduction_bottom_at": "Γ", "distance_to_the_next_conduction_band_eV": 0.71, "hole_mass_mₑ": 0.49, "hole_masses_by_direction_mₑ": {"at 32° from the normal to the ab plane": 0.22, "at 32° from a": 0.93, "along b": 1.7}, "hole_density_of_states_mass_mₑ": 0.67, "effective_density_of_valence_states_at_300_K_per_cm3": 1.4e+19, "valence_top_at": "Γ", "distance_to_the_next_valence_band_eV": 0.06}, "ground_state": {"method": "r²SCAN", "program": "dft", "energy_above_hull_meV_per_atom": 0, "magnetic_order": "none"}, "run_times": {"this_property": ["r²SCAN single point with band energies, 6 runs (16 atoms, 36 k-points): from 15 s (bands at 50 k-points) to 32 s (bands at 320 k-points) on 16 vCPUs, summing to 2.6 min.", "BoltzTraP2, band interpolation and Boltzmann transport (16 atoms, 4 bands, 779 irreducible k-points): 16 s on 4 vCPUs (AMD EPYC).", "Together these used 43 vCPU-minutes."]}}